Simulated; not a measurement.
{"formula": "LaV2Al20", "space_group": "Fd-3m", "property": "electric field gradients and quadrupole couplings", "method": {"name": "r²SCAN", "program": "dft", "known_error": "In our tests on 74 crystals, 83 quadrupole couplings of various elements lay typically 10% from the measured ones, and within 25% four times in five, though small ones can be far off."}, "notes": ["The gradients are for atoms at rest. Vzz is the tensor's principal value of largest size. A coupling is the size of eQVzz/h, for the isotope's tabulated quadrupole moment Q (Stone, IAEA, INDC(NDS)-0833, 2021). A site's number counts its element's sites in the structure's order."], "caution": "Some of these results are doubtful; see the notes after them.", "values": {"sites": {"La": {"Vzz_1e21_V_per_m2": 0.0}, "V": {"Vzz_1e21_V_per_m2": -2.13, "asymmetry": 0.0, "isotope": "51V", "quadrupole_coupling_size_MHz": 2.67, "highest_NQR_line_MHz": 0.573}, "Al1": {"Vzz_1e21_V_per_m2": -1.09, "asymmetry": 0.0, "Vzz_axis": "along ⟨111⟩ (towards a neighbouring La)", "isotope": "27Al", "quadrupole_coupling_size_MHz": 3.87, "highest_NQR_line_MHz": 1.16}, "Al2": {"Vzz_1e21_V_per_m2": -3.48, "asymmetry": 0.18, "Vzz_axis": "along ⟨110⟩ (towards a neighbouring V)", "isotope": "27Al", "quadrupole_coupling_size_MHz": 12.3, "highest_NQR_line_MHz": 3.68}, "Al3": {"Vzz_1e21_V_per_m2": 1.57, "asymmetry": 0.52, "Vzz_axis": "along ⟨110⟩", "isotope": "27Al", "quadrupole_coupling_size_MHz": 5.56, "highest_NQR_line_MHz": 1.59}}}, "structure": {"origin_choice": 2, "cell": {"a": 14.488}, "sites": [["La", "8a", 0.125, 0.125, 0.125], ["V", "16d", 0.5, 0.5, 0.5], ["Al", "16c", 0, 0, 0], ["Al", "48f", 0.4874, 0.125, 0.125], ["Al", "96g", 0.0584, 0.0584, 0.3268]], "relaxed_in": "r²SCAN", "starting_structure": "a measured one from the Crystallography Open Database"}, "ground_state": {"method": "r²SCAN", "program": "dft", "energy_above_hull_meV_per_atom": 0, "magnetic_order": "none"}, "notes_on_the_results": {"notes": ["By Löwdin's projections, Al1's p orbital along the axis of Vzz holds 0.65 electrons, and the two across it 0.60 each on average; Al2's p orbital along the axis of Vzz holds 0.83 electrons, and the two across it 0.67 each on average; Al3's p orbital along the axis of Vzz holds 0.67 electrons, and the two across it 0.73 each on average. These counts move charge from anions to cations, so they compare only between sites with like neighbours, and to about 0.03 electron. In our tests an imbalance of under 0.2 electron followed the gradient poorly.", "At V, a coarser mesh of k-points may change the gradient by up to a quarter, or by 0.04 × 10²¹ V/m² where it is small."]}, "run_times": {"this_property": ["r²SCAN single point with electric field gradients, 2 runs (46 atoms): 7 s (4×4×4 k-mesh) and 10 s (5×5×5 k-mesh) on 16 vCPUs (AMD EPYC).", "r²SCAN single point (46 atoms, 5×5×5 k-mesh): 15 s on 16 vCPUs (AMD EPYC).", "Together these used 8.5 vCPU-minutes."]}}